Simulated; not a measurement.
{"formula": "MnRh2Ir", "space_group": "P4/mmm", "property": "magnetocrystalline anisotropy and orbital moments", "method": {"name": "r²SCAN with spin–orbit coupling, in the projected form, by second variation, summed by tetrahedra", "program": "dft", "known_error": "On 20 ferromagnetic metals in our tests, given their measured structures and orders, it had the measured easy direction for 16 and the anisotropy constant within a factor of two for 10, but another order can reverse its sign. r²SCAN has no unique form for spins that can tilt. On 60 random magnets with small cells, in the DFT code but with smearing, older PAW data and coarser k-meshes, the spin–orbit part in its multicollinear form, which we trust less, differed from the projected form's by a median of 21%, and had the other sign for 6. In the projected form, second variation came within 10% of self-consistent runs for 56 of the 58 of those that had both."}, "notes": ["With so heavy an element, second variation can be a third off a self-consistent result.", "The anisotropy is for 0 K, and includes the dipolar energy. We haven't tested the orbital moments against measurements.", "The remaining notes are on the crystal's structure and ground state.", "r²SCAN can give a metal moments that are too large, or that the real one lacks, and can choose the wrong order."], "structure": {"cell": {"a": 3.793, "c": 3.82}, "sites": [["Mn", "1a", 0, 0, 0], ["Rh", "2e", 0, 0.5, 0.5], ["Ir", "1c", 0.5, 0.5, 0]], "relaxed_in": "r²SCAN", "starting_structure": "a calculated one from the Alexandria database"}, "values": {"anisotropy_constant_MJ_per_m3": 7.19, "anisotropy_energy_meV_per_magnetic_atom": 2.5, "easy_axis": "c", "direction_is_clear_of_the_k_point_error": true, "orbital_moments_μB": {"spins along c": {"Mn": 0.053, "Ir": -0.066}, "spins along a": {"Mn": 0.035, "Ir": -0.02}}}, "ground_state": {"method": "r²SCAN", "program": "dft", "energy_above_hull_meV_per_atom": 20, "magnetic_order": "antiferromagnetic"}, "notes_on_the_results": {"notes": ["In the calculated order, spins are parallel out to 3.79 Å, and opposed in all of the Mn–Mn pairs at 3.82 Å and in none at 5.36 Å. The real crystal's pattern can be another.", "Spin–orbit coupling is added to the collinear state by second variation. In r²SCAN the spin moments within atomic spheres are Mn ±3.60 μB.", "The easy axis is c. Spins at right angles to it, along a, cost 2.47 meV per magnetic atom more, so K = 7.19 MJ/m³, to within about 0.50 from the k-points and how they are summed.", "In meV per magnetic atom, the energy along a less that along c is made of +2.21 from spin–orbit coupling in second variation with smearing, +0.34 from removing the smearing and −0.09 from the dipolar fields between the atoms (without a sample's shape). Half the change in each element's spin–orbit energy is Mn −0.19, Rh +0.43, Ir +1.60. That splits what two elements cause together equally between them, and would add up to the first part if second order were exact.", "Orbital moments are means over a site's atoms, projected on orthogonalised (Löwdin) atomic orbitals, in second variation, and positive where parallel to the atom's spin.", "The dipolar part is summed over the spin density of the run without spin–orbit coupling. It leaves out each atom's field on itself, taking an atom to be all the points that lie nearest to it.", "In its projected form, r²SCAN sees the spin density only along the direction that is being tested, so a tilt of the spins away from that direction has no exchange field.", "The finest k-mesh has 11,664 points. The directions' energies are summed on it by tetrahedra, which have no smearing but converge more slowly with the k-mesh. The density, the spin and orbital moments and the elements' shares have a Gaussian smearing of 0.1 eV. The PAW data and the cutoff, of 627 eV, are the defaults of the DFT code."]}, "run_times": {"this_property": ["r²SCAN single point (8 atoms, 432 k-points, spin-polarised): 42 s on 4 vCPUs (Intel Xeon).", "NumPy and SciPy, dipolar sum over the spin density: 7 s on 4 vCPUs (Intel Xeon).", "r²SCAN single point with force-theorem magnetic anisotropy, continued from the converged state, 2 runs (8 atoms, 432 k-points, spin-polarised): 8.6 min (3,456-point k-mesh for the non-self-consistent bands) and 19 min (11,664-point k-mesh for the non-self-consistent bands) on 4 vCPUs (Intel Xeon).", "Together these used 1.9 vCPU-hours."]}}